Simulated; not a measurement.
{"formula": "KBaGdMo3O12", "space_group": "C2", "property": "relaxed structure and formation energy", "method": {"name": "r²SCAN", "program": "dft", "known_error": "On oxides and halides in our tests, it missed measured formation enthalpies by 0.07 eV per atom and volumes by 1% on average. Its competing phases and elements may have used any of our builds. Put on one zero, their energies agreed within 0.13 meV per atom in nine of ten, but about one magnetic run in fifty ended in another state."}, "notes": ["A learned potential took the relaxation's first steps, and DFT finished it. No distortion of lower symmetry was looked for, except any that an order of spins or orbitals brings, so the crystal may be unstable against one.", "The hull is built from a list of measured and predicted phases of these elements, in the same method. Most of those were relaxed by a learned potential and then loosely by DFT, which in a few left the potential's cell as it was.", "In our tests the cohesive energies of 22 transition metals missed by 0.4 eV per atom on average, and a compound carries its elements' errors in proportion.", "A label such as Gd1 counts that element's sites, in the structure's order.", "Our list of phases has no other structure of this formula, so none was compared.", "The relaxed crystal is itself among the listed phases, one from the Materials Project.", "In a wide-gap oxide of Ti, V, Nb, Ta, Mo or W, the gap in r²SCAN is typically 0 to 15% below the measured edge of absorption, by our tests.", "r²SCAN can choose the wrong magnetic order, or give one to a crystal that really has none."], "caution": "Some of these results are doubtful; see the notes after them.", "structure": {"cell": {"a": 17.483, "b": 12.17, "c": 5.333, "beta": 106.06}, "sites": [["K", "4c", 0.1643, -0.0018, 0.168], ["Ba", "4c", 0.1669, 0.249, 0.6758], ["Gd", "2a", 0, 0.7498, 0], ["Gd", "2b", 0, 0.51, 0.5], ["Mo", "2a", 0, 0.2774, 0], ["Mo", "2b", 0, 0.98, 0.5], ["Mo", "4c", 0.1566, 0.7368, 0.6486], ["Mo", "4c", 0.1558, 0.5154, 0.1503], ["O", "4c", 0.0407, 0.356, 0.7823], ["O", "4c", 0.0401, 0.8977, 0.2883], ["O", "4c", 0.076, 0.6644, 0.4051], ["O", "4c", 0.0759, 0.5871, 0.9071], ["O", "4c", 0.0769, 0.0648, 0.6795], ["O", "4c", 0.0781, 0.1949, 0.178], ["O", "4c", 0.11, 0.4366, 0.3527], ["O", "4c", 0.1107, 0.8135, 0.8499], ["O", "4c", 0.205, 0.4258, 0.9949], ["O", "4c", 0.2074, 0.8246, 0.4931], ["O", "4c", 0.2271, 0.5964, 0.3661], ["O", "4c", 0.2288, 0.6575, 0.8679]], "relaxed_in": "r²SCAN", "before_relaxation": {"source": "a calculated one from the Materials Project", "space_group": "C2", "cell": {"a": 17.683, "b": 12.409, "c": 5.418, "beta": 106.19}, "sites": [["K", "4c", 0.1642, 0, 0.1728], ["Ba", "4c", 0.1661, 0.2505, 0.6743], ["Gd", "2a", 0, 0.7486, 0], ["Gd", "2b", 0, 0.5107, 0.5], ["Mo", "2a", 0, 0.2772, 0], ["Mo", "2b", 0, 0.9769, 0.5], ["Mo", "4c", 0.1562, 0.737, 0.6492], ["Mo", "4c", 0.1565, 0.5163, 0.1499], ["O", "4c", 0.0394, 0.3561, 0.7798], ["O", "4c", 0.0387, 0.8952, 0.2833], ["O", "4c", 0.0754, 0.6641, 0.4042], ["O", "4c", 0.0756, 0.587, 0.9046], ["O", "4c", 0.0782, 0.0614, 0.6748], ["O", "4c", 0.0786, 0.1944, 0.1766], ["O", "4c", 0.1112, 0.4389, 0.3563], ["O", "4c", 0.1112, 0.8124, 0.8551], ["O", "4c", 0.2052, 0.4264, 0.9931], ["O", "4c", 0.207, 0.8249, 0.4935], ["O", "4c", 0.2298, 0.5964, 0.362], ["O", "4c", 0.2301, 0.6583, 0.8648]]}}, "values": {"formation_energy_eV_per_atom": -2.668, "energy_above_hull_meV_per_atom": 0, "cohesive_energy_eV_per_atom": 5.88, "band_gap_eV": 4.02, "gap_is_direct": false, "least_direct_gap_eV": 4.04, "density_g_per_cm3": 4.96, "volume_Å3_per_atom": 15.15, "magnetic_order": "ferrimagnetic", "kind_of_order_is_decided_in_this_method": false, "net_moment_μB_per_formula_unit": 0.0, "dimensions_of_bonding": 3, "is_polar": true, "nearest_neighbours_Å": {"Mo–O": 1.74, "Gd–O": 2.34, "Ba–O": 2.68, "K–O": 2.71}, "neighbours": {"K": "8 O at 2.71 to 2.93 Å [distorted KO₈ triangular dodecahedron; 1 more O at 3.57 Å]", "Ba": "8 O at 2.68 to 2.87 Å [distorted BaO₈ triangular dodecahedron; 1 more O at 3.51 Å]", "Gd1 and Gd2": "8 O at 2.34 to 2.51 Å [GdO₈ triangular dodecahedron]", "Mo1, Mo2, Mo3 and Mo4": "4 O at 1.74 to 1.85 Å [MoO₄ tetrahedron, angles 104 to 118°]", "O1 and O7": "1 Mo at 1.79 to 1.80 Å, 1 Gd at 2.39 to 2.44 Å and 1 Ba at 2.75 to 2.87 Å", "O2 and O8": "1 Mo at 1.77 to 1.79 Å, 1 Gd at 2.34 to 2.42 Å and 1 K at 2.72 to 2.82 Å", "O3 and O4": "1 Mo at 1.84 to 1.85 Å and 2 Gd at 2.40 to 2.51 Å", "O5, O6, O9, O10, O11 and O12": "1 Mo at 1.74 to 1.75 Å, 1 Ba at 2.68 to 2.83 Å and 1 K at 2.71 to 2.93 Å"}, "shortest_distances_of_other_pairs_Å": {"Gd–Mo": 3.7, "K–Mo": 3.77, "Mo–Mo": 3.78, "Ba–Mo": 3.8, "Gd–Gd": 3.95}, "lowest_mixture_of_other_formulas": [{"formula": "KGdMo2O8", "space_group": "Pbcn", "share_of_atoms": 0.667, "formation_energy_eV_per_atom": -2.616, "structure_is_from": "the Materials Project"}, {"formula": "BaMoO4", "space_group": "I4_1/a", "share_of_atoms": 0.333, "formation_energy_eV_per_atom": -2.761, "structure_is_from": "the Materials Project"}], "energy_above_that_mixture_meV_per_atom": -3}, "notes_on_the_results": {"notes": ["The lowest orders that were compared lie within 1 meV per magnetic atom of each other, so in this method the crystal would order only below about 10 K, if at all, unless other pairs of spins couple more strongly.", "Through its 8 O, Ba shares an edge with 1 Gd, and corners with 8 Mo. Through its 8 O, Gd1 shares edges with 2 Gd, and corners with 8 Mo. Through its 8 O, Gd2 shares edges with 2 Ba and 2 Gd, and corners with 8 Mo. Through its 4 O, each Mo shares corners with 2 to 4 Ba and 2 to 3 Gd. That count leaves out K.", "The formation energy is relative to bcc K, bcc Ba, ferromagnetic hcp Gd, bcc Mo and O₂ molecules.", "The magnetic order is undecided, since the lowest states are too close to rank with confidence. Its opposed Gd moments are equal, as in an antiferromagnet, and it counts as ferrimagnetic only because no symmetry relates their sites.", "The band gap runs from the top of the valence bands at a point near k = (0, 0.61, 0) in the spin of the positive moments to the bottom of the conduction bands at Γ in the other. The least direct gap within one spin lies at Γ. Here k is in the reciprocal axes of the conventional cell."]}, "run_times": {"relaxation_and_ground_state": ["The learned potential PET-OMat, first guess at the structure, which DFT may not use (36 atoms): 18 s on 4 vCPUs (AMD EPYC).", "r²SCAN single point, 6 runs (spin-polarised): from 38 s to 79 s (both of those: 36 atoms, 12 k-points, light settings) on 4 vCPUs, summing to 5.6 min.", "r²SCAN single point, 7 runs (spin-polarised): from 29 s (72 atoms, 6 k-points, light settings) to 1.9 min (72 atoms, 40 k-points) on 16 vCPUs, summing to 6.3 min.", "r²SCAN single point, 5 runs (spin-polarised): from 4 s (72 atoms, 6 k-points, light settings) to 5 s (36 atoms, 75 k-points) on one H100 GPU, summing to 24 s.", "r²SCAN relaxation (36 atoms, 24 k-points, spin-polarised, 6 steps): 6 s on one H100 GPU.", "r²SCAN single point with band energies (36 atoms, 80 k-points, bands at 34 k-points, spin-polarised): 6 s on one H100 GPU.", "r²SCAN single point with band energies (36 atoms, 80 k-points, bands at 22 k-points, spin-polarised): 3.1 min on 4 vCPUs (AMD EPYC 9R45).", "Together these used 2.3 vCPU-hours and 36 s of an H100."]}}